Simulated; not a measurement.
{"formula": "Co3Sn4", "space_group": "C2/m", "property": "magnetic moments under pressure", "method": {"name": "r²SCAN, from cells of slightly less and more volume with the shape and atoms relaxed, at 0 K", "program": "dft", "known_error": "In our tests of r²SCAN on three strongly magnetic metals, the net moment's fall with pressure was within 12% of the measured one in two of them, but three times too small in YFe₂, and in 29 crystals whose d ln m/d ln V was 1 or more, another meta-GGA found no magnetic order in half, and typically differed by a factor of two in the rest."}, "notes": ["The values leave out spin–orbit coupling.", "The remaining notes are on the crystal's structure and ground state.", "r²SCAN puts the magnetic metals Cr, Fe and Co too low in energy beside many of their compounds, so one that has been made can seem unstable, most of all where that element is among its competing phases. r²SCAN puts grey tin, the reference for Sn, about 0.1 eV per atom too far below white tin, the metal (against the real difference in Mehl et al., arXiv:2010.07168). So a metal's formation energy can be about 0.1 eV too high for each Sn atom, as our fit to measured intermetallics also finds, with a wide scatter. That changes its energy above the hull only where elemental Sn is a competing phase.", "r²SCAN can give a metal moments that are too large, or that the real one lacks, and can choose the wrong order."], "structure": {"cell": {"a": 12.385, "b": 3.99, "c": 5.271, "beta": 105.34}, "sites": [["Co", "2a", 0, 0, 0], ["Co", "4i", 0.2205, 0, 0.3632], ["Sn", "4i", 0.1692, 0, 0.8276], ["Sn", "4i", 0.4346, 0, 0.6961]], "relaxed_in": "r²SCAN", "starting_structure": "a calculated one from the Alexandria database"}, "values": {"log_moment_slope_with_log_volume": 2.02, "hydrostatic_bulk_modulus_GPa": 97.4}, "ground_state": {"method": "r²SCAN", "program": "dft", "energy_above_hull_meV_per_atom": 70, "magnetic_order": "antiferromagnetic"}, "notes_on_the_results": {"notes": ["With 2% less and more volume (steps of 0.02 in ln V), and the shape and atoms relaxed, in the same magnetic order, the pressure changes by +2.05 and −1.84 GPa, which is a bulk modulus of 97.4 GPa. Each 1% of volume changes a by 0.35%, b by 0.25% and c by 0.35%, and the angles too.", "The integral of the spin density's size, which is 0.55 μB per atom, changes by −3.85% when squeezed and by +4.25% when stretched, so d ln m/d ln V is 2.02."]}, "run_times": {"this_property": ["r²SCAN relaxation in a fixed cell, 7 runs (14 atoms, 400 k-points, spin-polarised): from 47 s (2 steps) to 81 s (4 steps) on 16 vCPUs (AMD EPYC), summing to 7.6 min."]}}